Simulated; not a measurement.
{"formula": "BaNi2As2", "space_group": "I4/mmm", "property": "electron–phonon coupling and superconductivity", "method": {"name": "An attempt at harmonic phonons and their coupling to the electrons by linear response in r²SCAN, without spin–orbit coupling, and then at the isotropic Eliashberg equations, with an assumed μ* of 0.13, the conventional value (arXiv:cond-mat/9604124), which we take at the phonons' root mean square energy", "program": "dft", "known_error": "In our tests, several metals that have been made had an imaginary phonon in PBEsol, and of the 48 that didn't, three had one in r²SCAN."}, "notes": ["In our test, V and two compounds of Ni got three to five times their measured transitions, and other crystals that are rich in V, Cr or Ni may too."], "caution": "Some of these results are doubtful; see the notes after them.", "structure": {"cell": {"a": 4.089, "c": 12}, "sites": [["Ba", "2a", 0, 0, 0], ["Ni", "4d", 0, 0.5, 0.25], ["As", "4e", 0, 0, 0.3444]], "relaxed_in": "r²SCAN", "starting_structure": "a calculated one from the Materials Project"}, "values": {"electron_phonon_coupling_lambda": null, "superconducting_temperature_K": null}, "measured": ["The measured resistivity is about 70 μΩ cm, in the basal plane, at room temperature, by electrical transport, on a single crystal (Sefat et al., arXiv:0903.0629, 2009).", "A measured resistivity includes scattering by defects, and in a magnet by spins."], "ground_state": {"method": "r²SCAN", "program": "dft", "energy_above_hull_meV_per_atom": 0, "magnetic_order": "none"}, "notes_on_the_results": {"notes": ["No value is given. Its phonons are real at the calculated wavevectors but come out imaginary between them, as they do in a crystal that is nearly unstable, or on a mesh that is too coarse. There were 3 runs, in which the phonons' mesh, the k-points and the Fermi surface's mesh stood for supercells of the following widths. At 12, 35 and 93 Å, some phonons came out imaginary between the calculated wavevectors, and λ was 1.01. At 16, 33 and 98 Å, some phonons came out imaginary between the calculated wavevectors, and λ was 1.62. At 20, 41 and 123 Å, some phonons came out imaginary between the calculated wavevectors, and λ was 1.52. No larger mesh was tried, by our limits on a calculation's memory and time.", "The run's numbers follow all the same. They may be far off.", "The DFT code relaxed the crystal again in r²SCAN, where its volume is 0.2% larger. Linear response gave its harmonic phonons and their coupling to the electrons, on a mesh that stands for a supercell 20 Å wide. The electrons' smearing of 0.4 eV, with which the phonons were calculated, can hide a weak charge-density wave. For the sums over the Fermi surface, the phonons and their coupling were interpolated onto a much denser mesh.", "Coupling: λ = 1.52, with 0.69 states per eV per atom at r²SCAN's Fermi level. The phonons that couple have a logarithmic mean of 4.9 meV and a root mean square of 9.4 meV, so λ⟨ω²⟩ = 136 meV². That product goes inversely as the mass of the atoms that move, so it weighs light atoms most, and compares the strength of scattering only between crystals of like masses. The highest phonon is 30.4 meV.", "Phonons under 4.8 meV give half of λ. By wavevector, the 18% of the zone that couples most strongly gives half. The three lowest of the 15 branches give 75%. By the atoms that move, Ba gives 0.21, Ni gives 0.68 and As gives 0.63.", "Transition: the isotropic Eliashberg equations give 6.3 K with an assumed repulsion of μ* = 0.13 at the phonons' root mean square energy, 7.2 K with 0.10 and 5.4 K with 0.16. McMillan's formula gives 5.9 K, and Allen and Dynes's 6.8 K.", "The anisotropic equations, which let the gap vary over the Fermi surface as it can in a clean crystal, and follow the density of states away from the Fermi level, give 6.5 K. At a quarter of that temperature, the middle 90% of the states at the Fermi level have gaps of 0.85 to 1.46 meV, a spread of 51% of their mean.", "The coupling makes the electrons 1 + λ = 2.52 times as heavy, and with that their heat capacity over the temperature is γ = 20.57 mJ/(mol K²) per formula unit. The bands alone give a plasma energy of E = 4.6 eV and a Fermi speed of v = 0.48 × 10⁶ m/s, in the mean over directions. Without defects, the London penetration depth is then ħc√(1 + λ)/E = 69 nm. Mitrović's fit gives a superconducting gap of Δ = 1.17 meV for the isotropic transition, and so a coherence length of ħv/(πΔ(1 + λ)) = 34 nm.", "With an eighth of the points on the mesh for the Fermi surface, λ comes out within 1%, and the transition within 0.1 K. The full mesh's density of states is within 3% of the converged one. These numbers are from the run at 20, 41 and 123 Å. At q = (0.5, 0, 0.5) in the reciprocal axes of the cell that is given, where a distortion would double the primitive cell, the phonons are merely interpolated, so an instability there could be missed. The usual correction of the interpolated phonons, from a finer mesh of k-points, couldn't be had, so they are interpolated plainly, which can put λ a fifth or more off.", "Its λ is over 1.3, and one so large is often overstated. In our test, three compounds with one got about two to four times the λ that measurements give. Spin fluctuations are left out, and if they are strong here they would lower the transition, or remove it.", "The remaining notes are on the crystal's structure and ground state.", "The crystal's relaxation began in space group C2/m with 5 atoms in the primitive cell, and ended within 0.03 Å of the higher symmetry of space group I4/mmm."]}, "run_times": {"this_property": ["r²SCAN single point, 2 runs (5 atoms): 6 s (100 k-points) and 10 s (864 k-points) on 4 vCPUs (Intel Xeon).", "r²SCAN relaxation (5 atoms, 400 k-points, 4 steps): 12 s on 4 vCPUs (Intel Xeon).", "r²SCAN DFPT electron–phonon coupling with its ground state, Boltzmann resistivity and Eliashberg equations, 3 runs (5 atoms): from 40 min (256 k-points, 32-point q-mesh, 6,912-point fine k- and q-mesh) to 3.5 h (600 k-points, 75-point q-mesh, 16,200-point fine k- and q-mesh) on 60 vCPUs (Intel Xeon), summing to 4.9 h.", "Together these used 292 vCPU-hours."]}}